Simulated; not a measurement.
{"formula": "Zr5Al4", "space_group": "P6_3/mcm", "property": "plasma frequency and Fermi velocity", "method": {"name": "r²SCAN", "program": "The DFT code and BoltzTraP2 26.3.1", "known_error": "In our tests on 28 metals, its plasma frequencies missed the measured ones by 13% in the median and were mostly too high, most of all in the magnets Fe and FeSn, at 1.7 and 2.6 times the measured."}, "notes": ["BoltzTraP2 interpolated the bands from 2400 irreducible k-points. The sums over the Fermi surface are at 300 K, without spin–orbit coupling. The plasma frequency is Drude's, unscreened. All electrons are taken to have one mean free path λ, which isn't calculated. Correlations that make electrons heavier are left out."], "structure": {"cell": {"a": 8.441, "c": 5.794}, "sites": [["Zr", "4d", "1/3", "2/3", 0], ["Zr", "6g", 0.2902, 0, 0.25], ["Al", "2b", 0, 0, 0], ["Al", "6g", 0.63, 0, 0.25]], "relaxed_in": "r²SCAN", "starting_structure": "a calculated one from the Materials Project"}, "values": {"plasma_frequency_eV": 2.8, "rms_fermi_velocity_1e5_m_per_s": 3.0, "resistivity_times_mean_free_path_1e-16_ohm_m2": 19.8, "lowest_plasma_frequency_eV": 2.22, "highest_plasma_frequency_eV": 3.71, "resistivity_times_mean_free_path_along_best_axis_1e-16_ohm_m2": 12.0, "resistivity_times_mean_free_path_along_worst_axis_1e-16_ohm_m2": 29.3}, "ground_state": {"method": "r²SCAN", "program": "dft", "energy_above_hull_meV_per_atom": 64, "magnetic_order": "none"}, "notes_on_the_results": {"notes": ["The plasma frequency is 2.22 eV in the ab plane and 3.71 along c, with a root mean square of 2.80.", "The resistivity times λ is 29.3 × 10⁻¹⁶ Ω m² in the ab plane and 12.0 along c, with a harmonic mean of 19.8."]}, "run_times": {"this_property": ["r²SCAN single point with band energies, 12 runs (18 atoms, 175 k-points): from 8 s (bands at 35 k-points) to 58 s (bands at 1,200 k-points) on 16 vCPUs (AMD EPYC), summing to 5.1 min.", "BoltzTraP2, band interpolation and Boltzmann transport, 6 runs (18 atoms, 11 bands): from 4 s (35 irreducible k-points) to 81 s (2,400 irreducible k-points) on 4 vCPUs (AMD EPYC), summing to 1.9 min.", "Together these used 89 vCPU-minutes."]}}